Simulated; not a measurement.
{"material": "amorphous SiO₂/largely crystalline HfO₂ with an oxide layer of Na", "family": "dipole layers between amorphous silica and largely crystalline hafnia", "design": {"dopant": "Na", "codopant": null, "share": 50}, "added_cations_1e14_per_cm2": {"Na": 7.26}, "method": "Learned potentials made this structure. NEP89 quenched the two films, and PET-MAD relaxed them, and then, with every mass set to 25 u, melted the middle of the stack at 5000 K, held it at 3200 K for 4.5 ps, cooled it to 1400 K in 9 ps and then to 100 K, and relaxed it. r²SCAN at 500 eV (PAW, Γ point, dipole correction) then relaxed it for up to 12 steps, towards 0.12 eV/Å. Atoms tagged 0 stayed where the potentials put them, and those tagged 2 moved as one body. The undoped stacks' and crystalline oxides' values were calculated beforehand in the DFT code, with the same PAW files. A threshold shift is the vacuum step of a blank, which is the same stack with a layer of HfO₂, less this stack's.", "check_against_measurements": "This method missed its check: for six elements, differences between mean shifts were 0.32 V off, where 0.25 was allowed and predicting no change gives 0.44. That supports a large change's direction, and not its size. The other quantities are unchecked. No measured shift was compared for Na.", "limits": "There is no silicon channel, gate metal or fixed charge, and the layer was put at the interface by hand. The potentials have no explicit long-range electrostatics. PET-MAD's energies favour large dipoles more than r²SCAN's do, so it probably exaggerates differences between layers. The slab's free faces can set its gap. The melt's height is fixed by an assumed volume for each oxide, which the added thickness mostly repeats.", "note": "This is one small glass. Its step scatters from glass to glass by 0.6 to 1.2 V, depending on the layer, so only the mean of many is a prediction. A state's shares are as the DFT code divides it among the atoms, and another division would give other shares.", "zero_of_the_shifts": "The blank only adds HfO₂ to HfO₂, which should shift nothing, yet its vacuum step lies 0.26 ± 0.05 V from that of the stack with no layer, for an unknown cause. So the zero of these shifts is unsure by about that much, and those from the blank were mostly more negative than the measured ones.", "threshold_shift_of_all_cells_V": {"mean": -1.595, "standard_error": 0.097, "cells": 127, "mean_from_the_stack_with_no_layer": -1.33}, "r2SCAN": {"vacuum_step_hafnia_less_silica_eV": 0.557, "slab_gap_eV": 3.379, "highest_filled_state_shares": {"O": 0.95, "Si": 0.0, "Hf": 0.05, "Na": 0.0}, "lowest_empty_state_shares": {"O": 0.6, "Si": 0.13, "Hf": 0.08, "Na": 0.19}, "threshold_shift_V": -2.387, "largest_force_left_eV_per_angstrom": 0.208, "dopants": {"Na": {"effective_coordination_number": 3.67, "oxygen_bond_angstrom": 2.371, "share_of_its_oxygens_on_Si": 0.52, "share_of_its_oxygens_on_Hf": 0.52}}, "Si_O_Si_bridges": 46, "oxygens_on_one_Si": 5, "O_O_bonds": 0}, "structure_from_the_learned_potentials": {"cell_angstrom": [10.5, 10.5, 28.0], "elements": "O O Si O O Si O O O O Si Si O Si O O Si Si Si O Si O O O Si Si O O O O Si Si O O O O Si O O O O O Si O Si Si O Si O O O O Si O O O O O O O O Si O Si Si Si O O Si O O O O O Hf O O O O O O Hf Hf Hf Hf O Hf Hf O O O O O O O Hf O Hf O O O O O O Hf O Hf Hf O O Hf O Hf O O O O O Hf Hf Hf O O Hf O O O Hf O O O Hf Hf O O Hf O O O O Hf Hf O O Na O Na O O Na O Na Na Na Na Na", "tags": "100111001101111001110010100101000110100000010100001100010110011111110101211221212111122111112222212112211222112221221111111122221112212212112222111111111111", "positions_angstrom": [[9.922, 5.279, 10.649], [4.109, 6.675, 7.342], [1.584, 4.051, 7.865], [1.003, 7.763, 12.531], [7.355, 5.702, 10.787], [0.743, 4.373, 10.757], [2.352, 7.379, 5.589], [8.678, 5.124, 7.482], [3.681, 1.744, 10.155], [8.676, 3.149, 9.483], [1.629, 8.667, 6.309], [8.652, 5.608, 11.788], [8.335, 5.814, 13.407], [1.945, 8.553, 9.547], [6.714, 9.864, 12.01], [1.655, 8.47, 7.936], [7.398, 9.168, 8.398], [2.095, 6.676, 11.97], [8.132, 10.276, 11.338], [3.73, 3.652, 12.148], [3.836, 0.393, 6.167], [2.869, 3.189, 7.397], [2.535, 7.289, 10.488], [0.127, 3.354, 7.701], [4.425, 5.097, 12.591], [7.943, 5.652, 6.118], [7.91, 9.407, 5.298], [0.451, 8.771, 10.175], [6.96, 10.434, 7.478], [3.104, 9.675, 9.794], [5.672, 6.67, 7.762], [6.789, 10.482, 5.857], [5.194, 10.15, 5.617], [1.468, 0.967, 8.768], [3.344, 6.348, 13.042], [5.534, 3.272, 6.524], [10.238, 8.321, 11.596], [0.074, 8.82, 5.822], [6.182, 8.06, 8.458], [6.534, 6.389, 6.431], [7.602, 4.289, 5.246], [2.514, 9.981, 5.915], [3.943, 3.288, 6.168], [4.417, 9.563, 13.343], [9.007, 8.393, 6.024], [5.606, 0.063, 13.057], [3.984, 0.674, 7.772], [2.973, 6.073, 6.336], [8.116, 2.613, 7.149], [3.692, 1.853, 5.413], [1.544, 5.16, 11.935], [0.225, 2.858, 11.133], [9.042, 3.619, 7.997], [3.614, 4.779, 5.514], [7.008, 1.477, 5.213], [4.867, 5.791, 11.161], [8.846, 6.849, 5.471], [1.706, 4.36, 9.465], [6.409, 6.595, 15.657], [8.65, 8.45, 7.622], [5.913, 5.393, 8.73], [2.967, 0.726, 9.071], [8.379, 1.37, 11.348], [9.088, 2.806, 11.011], [4.527, 2.54, 11.237], [6.025, 5.019, 10.29], [9.47, 9.694, 12.051], [5.763, 3.417, 10.566], [7.038, 2.917, 5.983], [7.988, 9.733, 9.789], [1.665, 5.462, 7.087], [5.182, 1.473, 12.289], [0.554, 6.082, 22.781], [8.141, 2.877, 14.878], [2.563, 4.478, 18.702], [8.194, 7.823, 20.772], [5.474, 0.828, 20.967], [1.212, 0.865, 16.947], [8.239, 2.571, 22.726], [4.003, 9.574, 19.088], [0.549, 2.582, 22.786], [8.026, 1.049, 15.501], [2.791, 7.851, 18.522], [10.359, 6.272, 17.399], [5.275, 5.95, 17.224], [0.547, 9.585, 22.787], [6.946, 4.323, 22.354], [7.926, 7.838, 18.745], [9.435, 9.719, 19.024], [3.891, 1.018, 16.87], [3.994, 7.573, 16.896], [6.237, 4.146, 16.619], [8.194, 4.32, 20.768], [8.238, 9.568, 22.732], [5.473, 4.328, 20.964], [1.696, 7.833, 22.358], [0.224, 0.83, 20.97], [2.739, 0.657, 18.579], [2.944, 7.839, 20.771], [4.382, 2.56, 19.086], [9.228, 1.042, 17.168], [8.194, 0.82, 20.774], [5.473, 7.831, 20.966], [9.36, 2.451, 19.157], [5.06, 2.606, 17.276], [0.222, 7.832, 20.971], [4.358, 2.578, 21.253], [6.945, 7.823, 22.357], [6.445, 0.491, 14.368], [9.386, 10.037, 15.263], [1.694, 0.833, 22.361], [8.243, 6.067, 22.727], [9.61, 2.577, 21.255], [6.726, 1.385, 17.178], [5.797, 2.576, 22.781], [2.99, 9.584, 22.731], [3.714, 4.298, 17.019], [0.859, 4.31, 17.168], [7.523, 4.96, 15.086], [10.418, 9.573, 17.117], [0.184, 2.483, 17.698], [1.75, 2.519, 18.915], [9.395, 6.317, 19.102], [7.996, 0.726, 18.754], [2.945, 4.331, 20.768], [2.995, 6.083, 22.722], [2.992, 2.586, 22.729], [9.612, 6.077, 21.254], [1.555, 9.505, 18.554], [5.538, 4.806, 13.669], [4.029, 5.998, 19.069], [9.608, 9.58, 21.258], [6.943, 0.823, 22.358], [6.911, 9.572, 18.609], [5.801, 6.076, 22.778], [4.362, 6.08, 21.249], [9.044, 7.976, 17.076], [0.224, 4.328, 20.97], [1.053, 7.843, 16.711], [1.551, 6.202, 18.711], [1.699, 4.33, 22.356], [4.357, 9.58, 21.256], [5.796, 9.576, 22.784], [2.944, 0.837, 20.774], [2.784, 10.499, 15.117], [9.054, 7.286, 11.607], [10.101, 0.047, 8.602], [6.573, 6.508, 18.504], [8.461, 3.851, 12.031], [8.713, 7.838, 14.727], [9.132, 5.439, 16.061], [4.766, 7.637, 14.518], [2.244, 4.892, 15.336], [4.772, 8.383, 11.015], [6.811, 2.848, 13.036], [5.28, 9.626, 17.203]]}, "structure_after_r2SCAN": {"cell_angstrom": [10.5, 10.5, 28.0], "elements": "O O Si O O Si O O O O Si Si O Si O O Si Si Si O Si O O O Si Si O O O O Si Si O O O O Si O O O O O Si O Si Si O Si O O O O Si O O O O O O O O Si O Si Si Si O O Si O O O O O Hf O O O O O O Hf Hf Hf Hf O Hf Hf O O O O O O O Hf O Hf O O O O O O Hf O Hf Hf O O Hf O Hf O O O O O Hf Hf Hf O O Hf O O O Hf O O O Hf Hf O O Hf O O O O Hf Hf O O Na O Na O O Na O Na Na Na Na Na", "tags": "100111001101111001110010100101000110100000010100001100010110011111110101211221212111122111112222212112211222112221221111111122221112212212112222111111111111", "positions_angstrom": [[9.854, 5.116, 10.306], [4.109, 6.675, 7.342], [1.584, 4.051, 7.865], [0.849, 7.937, 12.493], [7.301, 5.902, 10.751], [0.732, 4.384, 10.69], [2.352, 7.379, 5.589], [8.678, 5.124, 7.482], [3.84, 1.752, 10.205], [8.734, 2.947, 9.423], [1.629, 8.667, 6.309], [8.739, 5.716, 11.497], [8.698, 6.068, 13.098], [1.874, 8.724, 9.526], [6.585, 10.152, 11.992], [1.655, 8.47, 7.936], [7.398, 9.168, 8.398], [1.882, 6.83, 11.904], [8.042, 10.351, 11.342], [3.583, 3.86, 11.98], [3.836, 0.393, 6.167], [2.869, 3.189, 7.397], [2.313, 7.394, 10.416], [0.127, 3.354, 7.701], [4.23, 5.315, 12.493], [7.943, 5.652, 6.118], [7.91, 9.407, 5.298], [0.452, 9.189, 10.192], [6.96, 10.434, 7.478], [3.127, 9.739, 9.795], [5.672, 6.67, 7.762], [6.789, 10.482, 5.857], [5.194, 10.15, 5.617], [1.552, 1.094, 8.834], [3.165, 6.57, 12.896], [5.534, 3.272, 6.524], [10.176, 8.457, 11.452], [0.074, 8.82, 5.822], [6.182, 8.06, 8.458], [6.534, 6.389, 6.431], [7.602, 4.289, 5.246], [2.514, 9.981, 5.915], [3.943, 3.288, 6.168], [4.611, 10.05, 13.669], [9.007, 8.393, 6.024], [5.791, 0.486, 13.205], [3.984, 0.674, 7.772], [2.973, 6.073, 6.336], [8.116, 2.613, 7.149], [3.692, 1.853, 5.413], [1.31, 5.327, 11.873], [0.23, 2.909, 11.196], [9.042, 3.619, 7.997], [3.614, 4.779, 5.514], [7.008, 1.477, 5.213], [4.812, 5.991, 11.108], [8.846, 6.849, 5.471], [1.771, 4.323, 9.463], [6.975, 7.187, 15.296], [8.65, 8.45, 7.622], [5.913, 5.393, 8.73], [3.044, 0.798, 9.118], [8.521, 1.378, 11.359], [9.091, 2.859, 11.006], [4.532, 2.718, 11.275], [5.983, 5.172, 10.31], [9.208, 9.564, 12.146], [5.755, 3.589, 10.611], [7.038, 2.917, 5.983], [7.9, 9.777, 9.807], [1.665, 5.462, 7.087], [5.224, 1.862, 12.476], [1.224, 6.901, 22.572], [8.635, 3.518, 14.694], [3.22, 5.292, 18.523], [8.865, 8.643, 20.564], [6.144, 1.647, 20.759], [1.833, 1.667, 16.738], [8.909, 3.391, 22.518], [4.664, 10.394, 18.859], [1.219, 3.402, 22.578], [8.566, 1.697, 15.324], [3.447, 8.679, 18.308], [11.082, 7.1, 17.19], [5.927, 6.709, 17.023], [1.217, 10.404, 22.579], [7.617, 5.142, 22.145], [8.618, 8.647, 18.54], [10.086, 10.528, 18.822], [4.498, 1.848, 16.651], [4.666, 8.339, 16.712], [6.966, 4.892, 16.531], [8.865, 5.14, 20.56], [8.909, 10.388, 22.524], [6.144, 5.147, 20.755], [2.367, 8.653, 22.15], [0.894, 1.649, 20.762], [3.397, 1.479, 18.398], [3.614, 8.658, 20.563], [5.03, 3.327, 18.893], [9.835, 1.841, 16.945], [8.864, 1.639, 20.566], [6.144, 8.65, 20.757], [10.004, 3.249, 18.946], [5.693, 3.384, 17.095], [0.892, 8.652, 20.763], [5.029, 3.398, 21.045], [7.615, 8.643, 22.148], [6.903, 0.984, 14.272], [9.988, 10.789, 15.078], [2.365, 1.652, 22.153], [8.914, 6.887, 22.519], [10.28, 3.396, 21.047], [7.327, 2.137, 16.991], [6.468, 3.395, 22.572], [3.66, 10.404, 22.523], [4.395, 5.076, 16.861], [1.516, 5.106, 16.971], [8.257, 5.598, 15.023], [11.068, 10.391, 16.956], [0.821, 3.28, 17.503], [2.383, 3.331, 18.719], [10.09, 7.123, 18.873], [8.631, 1.527, 18.554], [3.615, 5.15, 20.559], [3.665, 6.902, 22.514], [3.662, 3.405, 22.521], [10.282, 6.896, 21.046], [2.202, 10.353, 18.398], [5.156, 5.078, 13.731], [4.71, 6.793, 18.864], [10.278, 10.399, 21.05], [7.614, 1.642, 22.15], [7.588, 10.357, 18.323], [6.471, 6.896, 22.569], [5.032, 6.899, 21.041], [9.738, 8.757, 16.86], [0.894, 5.147, 20.761], [1.781, 8.71, 16.594], [2.224, 7.012, 18.52], [2.37, 5.15, 22.148], [5.028, 10.399, 21.048], [6.467, 10.395, 22.576], [3.615, 1.656, 20.566], [3.219, 11.174, 15.083], [9.268, 7.28, 10.966], [10.002, 0.719, 8.861], [7.275, 7.339, 18.204], [8.362, 3.967, 11.864], [9.075, 8.683, 14.668], [9.877, 6.248, 15.782], [4.96, 7.989, 14.446], [2.981, 5.094, 15.142], [4.716, 8.723, 11.198], [6.746, 3.445, 13.268], [5.909, 10.414, 16.91]]}, "run_times": ["melt and quench of 2 cells with the learned potential PET-MAD, 64 runs (156 atoms): 2,113 to 5,849 s each on 4 vCPUs (AMD EPYC, Intel Xeon).", "r²SCAN relaxation, 127 runs (156 atoms): 108 to 734 s each on 16 vCPUs (AMD EPYC, Intel Xeon).", "HSE06 single point, 4 runs (156 atoms): 373 to 751 s each on 16 vCPUs (AMD EPYC, Intel Xeon)."]}